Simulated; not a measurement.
{"formula": "Pb2Cu2Cl7", "space_group": "C2/m", "property": "magnetic ground state among collinear orders", "method": {"name": "r²SCAN+rVV10", "program": "dft", "known_error": "On insulators without a U in our tests, it told rightly whether a magnet has a net moment or is an antiferromagnet in 124 of 135, missed measured ordered moments by 0.4 μB on average, and gave an order to 9 of 22 that really have none. Its competing phases and elements may have used any of our builds. Put on one zero, their energies agreed within 0.13 meV per atom in nine of ten, but about one magnetic run in fifty ended in another state."}, "notes": ["The moments are spins alone, and a site's is that within a sphere whose radius is about 0.4 of its atom's shortest bond.", "A label such as Cl1 counts that element's sites, in the structure's order.", "The values with spin–orbit coupling rest on a further run, with no atom moved and the spins started along c. All the others leave it out.", "r²SCAN binds monovalent Cu in halides too weakly against divalent Cu and the metal, by 0.3 to 0.5 eV for each Cu atom in our tests against measurement. So it makes the real CuCl, CuBr and CuI unstable, and halides with less Cu too stable.", "Without a U, the gap in r²SCAN+rVV10 of a compound with moments on an open d shell can be several times too narrow."], "caution": "Some of these results are doubtful; see the notes after them.", "structure": {"cell": {"a": 8.948, "b": 10.493, "c": 6.458, "beta": 98.92}, "sites": [["Pb", "4g", 0, 0.2807, 0], ["Cu", "4i", 0.2427, 0, 0.4486], ["Cl", "2c", 0, 0, 0.5], ["Cl", "4i", 0.3703, 0, 0.7827], ["Cl", "8j", 0.2226, 0.3197, 0.7337]], "relaxed_in": "r²SCAN+rVV10", "starting_structure": "a calculated one from the Alexandria database"}, "values": {"magnetic_order": "ferromagnetic", "kind_of_order_is_decided_in_this_method": false, "net_moment_μB_per_formula_unit": 1.0, "magnetisation_T": 0.039, "site_moments_μB": {"Cu": 0.36, "Cl1": 0.1}, "with_spin_orbit": {"sizes_of_spin_moments_μB": {"Cu": 0.35}, "net_spin_moment_μB_per_formula_unit": 0.99}, "without_it_on_the_same_k_points": {"sizes_of_spin_moments_μB": {"Cu": 0.36}, "net_spin_moment_μB_per_formula_unit": 1.0}, "list_of_orders": [{"order": "spins opposed in none of the Cu–Cu pairs at 4.49 Å, none at 4.55 Å, none at 5.29 Å and all at 6.46 Å", "energy_meV_per_magnetic_atom": -0.2}, {"order": "spins opposed in none of the Cu–Cu pairs at 4.49 Å, none at 4.55 Å, all at 5.29 Å and all at 6.46 Å", "energy_meV_per_magnetic_atom": 0.0}, {"order": "parallel spins", "energy_meV_per_magnetic_atom": 0}, {"order": "spins opposed in none of the Cu–Cu pairs at 4.49 Å, all at 4.55 Å, half at 5.29 Å and none at 6.46 Å", "energy_meV_per_magnetic_atom": 0.1}, {"order": "spins opposed in all of the Cu–Cu pairs at 4.49 Å, all at 4.55 Å, none at 5.29 Å and all at 6.46 Å (0.2 μB on Cu)", "energy_meV_per_magnetic_atom": 95}]}, "ground_state": {"method": "r²SCAN+rVV10", "program": "dft", "energy_above_hull_meV_per_atom": 87}, "notes_on_the_results": {"notes": ["By their coarse meshes of k-points, the list's energies can be several meV off.", "The magnetic order is undecided, since the lowest states are too close to rank with confidence. One of them has opposed spins and no net moment, and the values are for another. The pairs that Cl bridges at over 140° are Cu–Cl–Cu at 4.49 Å (180°).", "No state is clearly lower than this one, of those found from 19 collinear starts. The list's distances and energies, per Cu, are from rougher runs with fewer k-points, on the structure relaxed from parallel spins. With the full k-points, and relaxed only where that promised a gain, the best other state lies 0.1 meV per Cu lower. That is so slight that parallel spins are shown by convention. The gap depends on the order: in r²SCAN+rVV10 and on the same k-points, another state, with opposed spins and no net moment, has a gap that is 0.14 eV wider. The list leaves out further states, from +0.1 up."]}}